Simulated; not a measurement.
{"what": "the O 1s XPS line, atom by atom", "series": ["the O 1s line in this stack, by the atom's bonds and depth, with typical atoms of the commonest and the most unlike bondings", "the O 1s line of a film, from that of the amorphous SiO₂ beside it, by the film", "the O 1s line of O in each bonding at an interface, from that of the amorphous SiO₂ there, by the stack"], "stack": "La-doped HfO₂/SiO₂ on Si(001)", "model": "The clean cell has 287 atoms and is 10.9 × 10.9 Å in the plane. It repeats 16 Å of Si, 6 Å of amorphous SiO₂, 11 Å of amorphous HfO₂ and 6 Å of amorphous SiO₂, with no vacuum. The cell is a periodic stack of 16 Å of Si(001), at its own r²SCAN lattice in the plane, and 11 Å of amorphous HfO₂, of about 9.0 g/cm³, with 6 Å of amorphous SiO₂ between them on each side. Two La atoms (1.7×10¹⁴ cm⁻²) lie at each interface of the SiO₂ with the HfO₂, as a dipole layer. The channel's two faces have 24 Si–O and 4 Si–H bonds, and 2 Si–Si between their own atoms. The film has just enough oxygen to close every shell. The learned potentials NEP89 and PET-MAD melted the film and cooled it over about 160 ps, with restraints that kept the faces' chosen bonds, the layers and a small dipole, and kept it from crystallising. It was chosen from several such quenches for a clean gap and a weak field in the channel, in r²SCAN. r²SCAN made and undid 24 defects in it, to let it settle, and relaxed its atoms and its period. A real interface has many local structures, and this is only one model.", "method": "XPS binding energies by ΔSCF in VASP 6.6.1, with plane waves to 420 eV and PAW potentials, in the screened hybrid HSE06, the meta-GGA r²SCAN and the GGA PBEsol, each self-consistent. A binding energy is the total energy with one core electron taken from one atom, less the ground state's, with the atoms held. The valence electrons relax about the hole. The hole is spherical and has no spin, and the other core electrons are frozen, so there are no multiplets, spin–orbit splittings, satellites or widths. The structures were relaxed beforehand in our DFT code's HSE06. The runs have the one k-point (¼, ¼, ¼). The electron leaves the cell, and the hole's periodic images are removed by this study's own solution of Komsa and Pasquarello's model, with the layers' calculated optical permittivities. That leaves a lone hole at its nearest interface, with the thick layer on each side going on for ever, and with any layer of under 8.5 Å between them as it is. No layer has free carriers. The PAW files are H, Hf_sv_GW, La, O and Si_GW. VASP's warning from BRMIX comes once, as a charged cell's run starts from neutral atoms' densities, and is harmless there. Where mixing didn't settle, a run went on by direct minimisation, and any error from FEXCP is that first try's.", "known_errors": "Against measurements, this study's HSE06 values (r²SCAN's at metals) were off on average by 0.32 eV (28.4%) in 55 shifts of atoms at interfaces or defects (with the right sign in 50 of the 51 of 0.3 eV or more), 0.33 eV (12.1%) in 16 shifts between layers (with the right sign in 16 of the 16 of 0.3 eV or more) and 0.42 eV (42% of a typical shift of 1 eV) in 38 lines counted from another element's or from a metal's Fermi level. Our marks are 25% with nine right signs in ten for each of the first two groups, and 0.5 eV for the third. By those, the first misses. Without GeO₂'s values, whose miss led us to change Ge's PAW file, the first group was 0.29 eV (26.6%) off, and the first misses. 49 more measured values have no calculated one. A measured peak's assignment to a bonding is itself often inferred, and some were measured on another shell, as Ga's and Ge's 3d. Of the shifts in the first two groups, O's 12 were 0.50 eV (32.1%) off. As a test of the frozen core, HSE06's shifts between gas molecules were set against all-electron ΔSCF in PySCF: O 1s was, on average over 15 shifts, 0.02 eV (1%) off. In r²SCAN, a cell of twice the area moved six shifts in three clean stacks by up to 0.04 eV (4% of a shift of 1 eV), and a 4 × 4 mesh of k-points by up to 0.01. A shift between two layers includes this model's interface dipole. Its error can only be judged from the band offsets, which have the functional's own error too.", "notes": ["No hole was made on La, as in tests that pulled its empty 4f shell under the filled levels, and didn't converge."], "conventions": "A shift is positive where the binding energy is higher, and counts from a layer's mean line in the clean stack: O 1s from that of the amorphous SiO₂ between interfaces 1 and 2. A mean line is that of the layer's regular inner atoms, with their mean initial state and the mean screening of up to three of them. A shift's initial-state part is that of the core's Kohn–Sham level in the ground state, and its final-state part is the rest, which comes from how the hole is screened. Each binding energy is calculated as a difference from the same line in a gas, and put on an absolute scale by the measured O 1s at 539.9 eV in H₂O (as given in Huang, J. Chem. Theory Comput., 20, 7990, 2024). A shift uses no measured value. The valence edge of Si is its bulk's, at the layer's middle in the clean stack, in each functional's own bands, and a crystal's includes spin–orbit coupling. Its distance from this cell's last filled level is our DFT code's, with r²SCAN's for PBEsol. A measurement from the Fermi level is higher by that level's height over the edge. An IAO charge is an atom's charge in our DFT code's intrinsic atomic orbitals, in HSE06, without the hole. Atoms keep their numbers in the clean stack. A depth counts from the plane that divides two layers, which an interface's own atoms can lie on either side of. Interface 1 is the upper (001) face of Si under SiO₂. Interface 2 is the first interface of SiO₂ with HfO₂. Interface 3 is the second interface of SiO₂ with HfO₂. Interface 4 is the lower (001) face of Si under SiO₂.", "mean_lines": [{"line": "O 1s", "layer": "amorphous SiO₂ between interfaces 1 and 2", "inner_atoms": 15, "of_which_a_hole_counts_in_the_mean": 3, "shift_eV": "the zero", "O 1s binding energy from the valence edge of Si, eV": {"HSE06": 532.13, "r²SCAN": 532.43, "PBEsol": 532.57}, "standard_deviation_of_their_initial_state_shifts_in_PBEsol_eV": 0.16, "slope_of_the_layer's_initial_state_shifts_along_z_in_PBEsol_eV_per_nm": 0.08, "part of the line that is screening by the other layers, in the continuum model, eV": -0.53}, {"line": "O 1s", "layer": "amorphous HfO₂", "inner_atoms": 26, "of_which_a_hole_counts_in_the_mean": 3, "shift_eV": {"HSE06": -2.17, "r²SCAN": -2.19, "PBEsol": -2.09}, "O 1s binding energy from the valence edge of Si, eV": {"HSE06": 529.96, "r²SCAN": 530.24, "PBEsol": 530.49}, "standard_deviation_of_their_initial_state_shifts_in_PBEsol_eV": 0.27, "slope_of_the_layer's_initial_state_shifts_along_z_in_PBEsol_eV_per_nm": 0.19, "part of the line that is screening by the other layers, in the continuum model, eV": 0.0}, {"line": "O 1s", "layer": "amorphous SiO₂ between interfaces 3 and 4", "inner_atoms": 14, "of_which_a_hole_counts_in_the_mean": 3, "shift_eV": {"HSE06": -0.21, "r²SCAN": -0.22, "PBEsol": -0.2}, "O 1s binding energy from the valence edge of Si, eV": {"HSE06": 531.92, "r²SCAN": 532.21, "PBEsol": 532.37}, "standard_deviation_of_their_initial_state_shifts_in_PBEsol_eV": 0.18, "slope_of_the_layer's_initial_state_shifts_along_z_in_PBEsol_eV_per_nm": -0.04, "part of the line that is screening by the other layers, in the continuum model, eV": -0.53}], "atoms_with_a_hole": [{"atom": "O201", "place": "2.7 Å into the amorphous SiO₂ from interface 1", "bonds_angstrom": {"Si215": 1.621, "Si138": 1.622}, "bond_angles_degrees": [151], "iao_charge": -0.92, "O 1s shift, eV": {"HSE06": -0.08, "r²SCAN": -0.07, "PBEsol": -0.08}, "parts_of_PBEsol's_shift_eV": {"initial_state": -0.02, "final_state": -0.06}}, {"atom": "O244", "place": "2.8 Å into the amorphous SiO₂ from interface 1", "bonds_angstrom": {"Si202": 1.655, "Si134": 1.661, "La216": 2.979}, "bond_angles_degrees": [107, 109, 142], "iao_charge": -0.92, "O 1s shift, eV": {"HSE06": 0.44, "r²SCAN": 0.43, "PBEsol": 0.39}, "parts_of_PBEsol's_shift_eV": {"initial_state": 0.62, "final_state": -0.23}}, {"atom": "O260", "place": "2.3 Å into the amorphous SiO₂ from interface 2", "bonds_angstrom": {"Si121": 1.614, "Si215": 1.624}, "bond_angles_degrees": [125], "iao_charge": -0.92, "O 1s shift, eV": {"HSE06": -0.11, "r²SCAN": -0.12, "PBEsol": -0.11}, "parts_of_PBEsol's_shift_eV": {"initial_state": -0.13, "final_state": 0.02}}, {"atom": "O263", "place": "1.3 Å into the amorphous SiO₂ from interface 2", "bonds_angstrom": {"Si163": 1.611, "Si124": 1.62}, "bond_angles_degrees": [130], "iao_charge": -0.9, "O 1s shift, eV": {"HSE06": 0.23, "r²SCAN": 0.22, "PBEsol": 0.22}, "parts_of_PBEsol's_shift_eV": {"initial_state": 0.19, "final_state": 0.03}}, {"atom": "O253", "place": "0.4 Å into the amorphous SiO₂ from interface 2", "bonds_angstrom": {"Si121": 1.639, "Hf137": 2.136, "Hf125": 2.16}, "bond_angles_degrees": [101, 108, 148], "iao_charge": -0.85, "O 1s shift, eV": {"HSE06": -0.46, "r²SCAN": -0.5, "PBEsol": -0.47}, "parts_of_PBEsol's_shift_eV": {"initial_state": 0.13, "final_state": -0.6}}, {"atom": "O190", "place": "at interface 2", "bonds_angstrom": {"Si163": 1.642, "Si206": 1.707, "La216": 2.665}, "bond_angles_degrees": [91, 116, 133], "iao_charge": -0.88, "O 1s shift, eV": {"HSE06": 0.07, "r²SCAN": 0.05, "PBEsol": 0.07}, "parts_of_PBEsol's_shift_eV": {"initial_state": 0.34, "final_state": -0.27}}, {"atom": "O176", "place": "0.2 Å into the amorphous HfO₂ from interface 2", "bonds_angstrom": {"Si206": 1.607, "La245": 2.368, "La216": 2.444}, "bond_angles_degrees": [102, 110, 133], "iao_charge": -0.83, "O 1s shift, eV": {"HSE06": -1.68, "r²SCAN": -1.7, "PBEsol": -1.58}, "parts_of_PBEsol's_shift_eV": {"initial_state": -0.85, "final_state": -0.73}}, {"atom": "O207", "place": "0.2 Å into the amorphous HfO₂ from interface 2", "bonds_angstrom": {"Si213": 1.622, "Hf167": 2.094, "La245": 2.654}, "bond_angles_degrees": [97, 122, 141], "iao_charge": -0.88, "O 1s shift, eV": {"HSE06": -1.16, "r²SCAN": -1.2, "PBEsol": -1.12}, "parts_of_PBEsol's_shift_eV": {"initial_state": -0.53, "final_state": -0.59}}, {"atom": "O123", "place": "0.9 Å into the amorphous HfO₂ from interface 2", "bonds_angstrom": {"Hf125": 2.035, "Hf137": 2.148, "Hf167": 2.183}, "bond_angles_degrees": [99, 105, 129], "iao_charge": -0.81, "O 1s shift, eV": {"HSE06": -1.75, "r²SCAN": -1.81, "PBEsol": -1.68}, "parts_of_PBEsol's_shift_eV": {"initial_state": -0.46, "final_state": -1.22}}, {"atom": "O231", "place": "1.0 Å into the amorphous HfO₂ from interface 2", "bonds_angstrom": {"Si124": 1.606, "Hf189": 2.1, "Hf153": 2.554}, "bond_angles_degrees": [86, 118, 138], "iao_charge": -0.89, "O 1s shift, eV": {"HSE06": -1.06, "r²SCAN": -1.09, "PBEsol": -1.05}, "parts_of_PBEsol's_shift_eV": {"initial_state": -0.38, "final_state": -0.67}}, {"atom": "O174", "place": "2.3 Å into the amorphous HfO₂ from interface 2", "bonds_angstrom": {"Hf287": 1.907, "Hf127": 1.974}, "bond_angles_degrees": [144], "iao_charge": -0.73, "O 1s shift, eV": {"HSE06": -2.8, "r²SCAN": -2.78, "PBEsol": -2.64}, "parts_of_PBEsol's_shift_eV": {"initial_state": -1.37, "final_state": -1.27}}, {"atom": "O198", "place": "5.3 Å into the amorphous HfO₂ from interface 2", "bonds_angstrom": {"Hf228": 2.022, "Hf144": 2.069, "Hf242": 2.66}, "bond_angles_degrees": [98, 106, 146], "iao_charge": -0.81, "O 1s shift, eV": {"HSE06": -2.52, "r²SCAN": -2.53, "PBEsol": -2.41}, "parts_of_PBEsol's_shift_eV": {"initial_state": -0.89, "final_state": -1.52}}, {"atom": "O175", "place": "5.3 Å into the amorphous HfO₂ from interface 3", "bonds_angstrom": {"Hf120": 2.087, "Hf152": 2.135, "Hf273": 2.164}, "bond_angles_degrees": [98, 100, 104], "iao_charge": -0.8, "O 1s shift, eV": {"HSE06": -2.1, "r²SCAN": -2.14, "PBEsol": -2.02}, "parts_of_PBEsol's_shift_eV": {"initial_state": -0.65, "final_state": -1.37}}, {"atom": "O226", "place": "5.3 Å into the amorphous HfO₂ from interface 3", "bonds_angstrom": {"Hf220": 2.164, "Hf285": 2.209, "Hf243": 2.25, "Hf197": 2.441}, "iao_charge": -0.85, "O 1s shift, eV": {"HSE06": -1.75, "r²SCAN": -1.79, "PBEsol": -1.71}, "parts_of_PBEsol's_shift_eV": {"initial_state": -0.27, "final_state": -1.44}}, {"atom": "O165", "place": "2.5 Å into the amorphous HfO₂ from interface 3", "bonds_angstrom": {"Hf156": 2.063, "Hf251": 2.104, "Hf228": 2.246, "La236": 2.489}, "iao_charge": -0.75, "O 1s shift, eV": {"HSE06": -2.0, "r²SCAN": -2.06, "PBEsol": -1.91}, "parts_of_PBEsol's_shift_eV": {"initial_state": -0.65, "final_state": -1.26}}, {"atom": "O272", "place": "0.2 Å into the amorphous HfO₂ from interface 3", "bonds_angstrom": {"Hf230": 1.995, "Hf156": 2.074, "La236": 2.465}, "bond_angles_degrees": [98, 106, 143], "iao_charge": -0.74, "O 1s shift, eV": {"HSE06": -2.27, "r²SCAN": -2.29, "PBEsol": -2.15}, "parts_of_PBEsol's_shift_eV": {"initial_state": -0.86, "final_state": -1.29}}, {"atom": "O188", "place": "0.4 Å into the amorphous SiO₂ from interface 3", "bonds_angstrom": {"Si183": 1.628, "Hf281": 2.219, "La160": 2.632}, "bond_angles_degrees": [95, 128, 131], "iao_charge": -0.91, "O 1s shift, eV": {"HSE06": -1.16, "r²SCAN": -1.19, "PBEsol": -1.12}, "parts_of_PBEsol's_shift_eV": {"initial_state": -0.47, "final_state": -0.65}}, {"atom": "O266", "place": "0.4 Å into the amorphous SiO₂ from interface 3", "bonds_angstrom": {"Si187": 1.616, "Si129": 1.816, "La236": 2.477}, "bond_angles_degrees": [99, 110, 150], "iao_charge": -0.87, "O 1s shift, eV": {"HSE06": -0.69, "r²SCAN": -0.7, "PBEsol": -0.62}, "parts_of_PBEsol's_shift_eV": {"initial_state": -0.24, "final_state": -0.38}}, {"atom": "O256", "place": "1.3 Å into the amorphous SiO₂ from interface 3", "bonds_angstrom": {"Si162": 1.607, "Hf230": 1.964}, "bond_angles_degrees": [133], "iao_charge": -0.84, "O 1s shift, eV": {"HSE06": -1.1, "r²SCAN": -1.12, "PBEsol": -1.07}, "parts_of_PBEsol's_shift_eV": {"initial_state": -0.55, "final_state": -0.52}}, {"atom": "O131", "place": "2.5 Å into the amorphous SiO₂ from interface 3", "bonds_angstrom": {"Si170": 1.588, "Hf230": 1.989}, "bond_angles_degrees": [140], "iao_charge": -0.87, "O 1s shift, eV": {"HSE06": -1.73, "r²SCAN": -1.73, "PBEsol": -1.64}, "parts_of_PBEsol's_shift_eV": {"initial_state": -1.08, "final_state": -0.56}}, {"atom": "O271", "place": "3.1 Å into the amorphous SiO₂ from interface 4", "bonds_angstrom": {"Si187": 1.588, "Si249": 1.602}, "bond_angles_degrees": [147], "iao_charge": -0.93, "O 1s shift, eV": {"HSE06": -0.19, "r²SCAN": -0.18, "PBEsol": -0.15}, "parts_of_PBEsol's_shift_eV": {"initial_state": -0.3, "final_state": 0.15}}, {"atom": "O269", "place": "3.0 Å into the amorphous SiO₂ from interface 4", "bonds_angstrom": {"Si180": 1.619, "Si223": 1.644}, "bond_angles_degrees": [141], "iao_charge": -0.92, "O 1s shift, eV": {"HSE06": -0.05, "r²SCAN": -0.05, "PBEsol": -0.06}, "parts_of_PBEsol's_shift_eV": {"initial_state": 0.06, "final_state": -0.12}}, {"atom": "O145", "place": "2.2 Å into the amorphous SiO₂ from interface 4", "bonds_angstrom": {"Si180": 1.617, "Si170": 1.646}, "bond_angles_degrees": [123], "iao_charge": -0.93, "O 1s shift, eV": {"HSE06": -0.53, "r²SCAN": -0.54, "PBEsol": -0.52}, "parts_of_PBEsol's_shift_eV": {"initial_state": -0.31, "final_state": -0.21}}], "agreement_of_the_functionals_on_those_shifts": {"margin": 0.1, "all methods": {"on_each_atom's_sign": {"agree": 20, "disagree": 0, "too_close_to_tell": 3}, "on_each_pair's_order": {"agree": 231, "disagree": 0, "too_close_to_tell": 22}}, "r²SCAN against HSE06": {"on_each_atom's_sign": {"agree": 20, "disagree": 0, "too_close_to_tell": 3}, "on_each_pair's_order": {"agree": 234, "disagree": 0, "too_close_to_tell": 19}, "mean_difference": -0.0191, "mean_absolute_difference_as_percent_of_the_mean_size": 2.0, "mean_absolute_difference_in_changes_between_atoms_as_percent_of_their_mean_size": 2.2}, "PBEsol against HSE06": {"on_each_atom's_sign": {"agree": 20, "disagree": 0, "too_close_to_tell": 3}, "on_each_pair's_order": {"agree": 232, "disagree": 0, "too_close_to_tell": 21}, "mean_difference": 0.0443, "mean_absolute_difference_as_percent_of_the_mean_size": 4.6, "mean_absolute_difference_in_changes_between_atoms_as_percent_of_their_mean_size": 5.4}}, "PBEsol's initial-state shifts of all the O atoms, with no hole": [{"layer": "amorphous SiO₂ between interfaces 1 and 2", "bonded_to": "two Hf and one Si", "atoms": 1, "mean_eV": 0.13}, {"layer": "amorphous SiO₂ between interfaces 1 and 2", "bonded_to": "two La, one Hf and one Si", "atoms": 1, "mean_eV": -0.57}, {"layer": "amorphous SiO₂ between interfaces 1 and 2", "bonded_to": "one Hf and one Si", "atoms": 5, "mean_eV": -0.75, "range_eV": [-1.04, -0.41]}, {"layer": "amorphous SiO₂ between interfaces 1 and 2", "bonded_to": "two Si and one Hf", "atoms": 1, "mean_eV": 0.28}, {"layer": "amorphous SiO₂ between interfaces 1 and 2", "bonded_to": "two Si and one La", "atoms": 3, "mean_eV": 0.35, "range_eV": [-0.04, 0.62]}, {"layer": "amorphous SiO₂ between interfaces 1 and 2", "bonded_to": "two Si", "atoms": 20, "mean_eV": 0.0, "range_eV": [-0.22, 0.33]}, {"layer": "amorphous HfO₂", "bonded_to": "two Hf", "atoms": 4, "mean_eV": -1.13, "range_eV": [-1.37, -0.84]}, {"layer": "amorphous HfO₂", "bonded_to": "three Hf", "atoms": 29, "mean_eV": -0.66, "range_eV": [-1.09, -0.12]}, {"layer": "amorphous HfO₂", "bonded_to": "four Hf", "atoms": 4, "mean_eV": -0.35, "range_eV": [-0.45, -0.27]}, {"layer": "amorphous HfO₂", "bonded_to": "three Hf and one La", "atoms": 4, "mean_eV": -0.63, "range_eV": [-0.85, -0.44]}, {"layer": "amorphous HfO₂", "bonded_to": "two Hf and one La", "atoms": 9, "mean_eV": -0.93, "range_eV": [-1.24, -0.7]}, {"layer": "amorphous HfO₂", "bonded_to": "two Hf and two La", "atoms": 1, "mean_eV": -0.9}, {"layer": "amorphous HfO₂", "bonded_to": "two Hf and one Si", "atoms": 6, "mean_eV": -0.38, "range_eV": [-0.56, -0.05]}, {"layer": "amorphous HfO₂", "bonded_to": "one Hf, one La and one Si", "atoms": 5, "mean_eV": -0.45, "range_eV": [-0.94, -0.1]}, {"layer": "amorphous HfO₂", "bonded_to": "one Hf and one Si", "atoms": 1, "mean_eV": -0.85}, {"layer": "amorphous HfO₂", "bonded_to": "two La and one Si", "atoms": 1, "mean_eV": -0.85}, {"layer": "amorphous HfO₂", "bonded_to": "two Si and one La", "atoms": 2, "mean_eV": 0.21, "range_eV": [0.08, 0.34]}, {"layer": "amorphous SiO₂ between interfaces 3 and 4", "bonded_to": "one Hf, one La and one Si", "atoms": 3, "mean_eV": -0.56, "range_eV": [-1.09, -0.1]}, {"layer": "amorphous SiO₂ between interfaces 3 and 4", "bonded_to": "one Hf and one Si", "atoms": 2, "mean_eV": -0.81, "range_eV": [-1.08, -0.55]}, {"layer": "amorphous SiO₂ between interfaces 3 and 4", "bonded_to": "two Si and one La", "atoms": 2, "mean_eV": 0.08, "range_eV": [-0.24, 0.4]}, {"layer": "amorphous SiO₂ between interfaces 3 and 4", "bonded_to": "two Si", "atoms": 24, "mean_eV": -0.18, "range_eV": [-0.58, 0.12]}], "median minutes for one hole on 32 CPUs, with each functional starting from the last one's orbitals": {"PBEsol": 38.2, "r²SCAN": 15.7, "HSE06": 69.2}, "run_times": ["single points of the ground state in VASP, in PBEsol, then r²SCAN, then HSE06 (287 atoms): 8,296 s on 32 vCPUs (AMD EPYC).", "single points with a core hole in VASP, in PBEsol, then r²SCAN, then HSE06, 23 runs (287 atoms): 4,735 to 11,841 s each on 32 vCPUs (AMD EPYC, Intel Xeon)."]}